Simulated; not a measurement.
{"formula": "Sr2Cu3AuGa4", "space_group": "P-4m2", "property": "optical response and colour of a metal", "method": {"name": "r²SCAN", "program": "dft", "known_error": "In our tests on 21 metals, its reflectance near 633 nm missed the measured one by 4 percentage points in the median, but by 19 to 28 in copper, TiN and AuAl₂, and in an earlier test by 38 in VN."}, "notes": ["The spectrum is that of independent particles, without local fields or spin–orbit coupling. The free electrons' damping isn't calculated, but taken as 0.1 eV. The transitions between bands are smeared by 0.1 eV, and their lifetimes, which would smooth peaks and dips, are left out.", "A reflectance is a flat surface's at normal incidence, and the colour is that of its mirror reflection in daylight. They and ε are means over polarisations. The film is free-standing and has that mean ε, and the sunlight is AM1.5G. The sphere is far smaller than the wavelength, and a value for a range is a mean over photon energy.", "r²SCAN puts the filled d bands of Cu too high, so any transitions from them begin too low, in a true metal by some tenths of an eV.", "The lowest plasmon is taken as the first energy at which ε₁ rises through zero with an ε₂ under 2, or under 5 if that zero is sharp. The strongest peak of energy loss can lie far higher. Over 8 eV ε₁ often grazes zero, so the plasmon can be many eV wide, and another zero could have counted. Its energy hasn't been tested against measurement."], "structure": {"cell": {"a": 4.319, "c": 10.382}, "sites": [["Sr", "2g", 0, 0.5, 0.2529], ["Cu", "1a", 0, 0, 0], ["Cu", "2g", 0, 0.5, 0.6247], ["Au", "1b", 0.5, 0.5, 0], ["Ga", "1c", 0.5, 0.5, 0.5], ["Ga", "1d", 0, 0, 0.5], ["Ga", "2g", 0, 0.5, 0.868]], "relaxed_in": "r²SCAN", "starting_structure": "a calculated one from the Alexandria database"}, "values": {"unscreened_plasma_energy_of_free_electrons_eV": 5.44, "least_unscreened_plasma_energy_over_polarisations_eV": 3.9, "polarisation_of_plasmon_and_onset": "across c", "lowest_plasmon_eV": 12.24, "interband_onset_eV": null, "reflectance_percent": {"450 nm": 64, "550 nm": 72, "633 nm": 75, "650 nm": 75}, "permittivity_at_633_nm": {"ε1": -15, "ε2": 13}, "interband_ε2": {"0.5 eV": 91, "0.75 eV": 43, "1 eV": 32, "1.25 eV": 24, "1.5 eV": 22, "2 eV": 12, "3 eV": 4.8, "5 eV": 6.1}, "plasmonic_quality_−ε1/ε2_at_633_nm": 1.2, "colour_CIELAB": {"L*": 88, "a*": -1, "b*": 6, "C*": 6}, "sunlight_absorbed_by_an_opaque_piece_percent": 27, "daylight_through_a_10_nm_film_percent": 33, "width_of_hyperbolic_range_eV": 0.0, "absorption_of_a_small_sphere_in_water_um2_per_um3": {"400 to 700 nm": 30, "700 to 1350 nm": 3.9}, "mean_interband_ε2_from_800_to_2500_nm": 36}, "ground_state": {"method": "r²SCAN", "program": "dft", "energy_above_hull_meV_per_atom": 65, "magnetic_order": "none"}, "notes_on_the_results": {"notes": ["The free electrons' plasma energy is 5.44 eV (6.1 across c and 3.9 along c). The plasmon is given for light polarised across c, where the crystal conducts best. With the transitions between bands, the lowest plasmon lies at 12.24 eV, where that polarisation's ε₁ rises through zero and ε₂, with the free electrons' part, is 0.77.", "Up to 8 eV, the mean ε₂ of the transitions between bands has a local peak of 7.0 at 4.2 eV. For light polarised across c, the ε₂ of the transitions between bands is already over 1 at 0.3 eV, the lowest energy that is looked at, so no onset is given. A clear window, in which it stays under 1 just above the plasmon, is looked for only where the plasmon lies under 5 eV.", "At 633 nm, depending on the polarisation, it reflects 75% across c and 73% along c, a contrast of 2 points.", "Between 0.5 and 5 eV, a small sphere of it in water absorbs with its most prominent peak at 3.32 eV, where its cross-section for each volume is 68 μm² per μm³ and ε is −3.3 + 4.7i for the polarisation that absorbs most. The sphere's plasmon needs ε₁ near −3.5 and a small ε₂.", "From 3.34 eV to 4.67 eV, ε₁ is negative for one polarisation and positive for another. But to count as hyperbolic it has to be larger in size than ε₂ in both, and no such range is 0.05 eV wide. Within that stretch it comes nearest at 3.53 eV, where ε is −1.9 + 4.5i across c and 1.6 + 3.8i along c."]}, "run_times": {"this_property": ["r²SCAN single point with independent-particle optics (10 atoms, 294 k-points, 147-point k-mesh for the optics, 145 bands, k·p interpolation between the k-points): 93 s on 4 vCPUs (AMD EPYC)."]}}